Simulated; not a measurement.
{"formula": "ScNi3B2", "space_group": "Imma", "property": "electric field gradients and quadrupole couplings", "method": {"name": "r²SCAN", "program": "our DFT code", "known_error": "In our tests on 74 crystals, 83 quadrupole couplings of various elements lay typically 10% from the measured ones, and within 25% four times in five, though small ones can be far off."}, "notes": ["The gradients are for atoms at rest. Vzz is the tensor's principal value of largest size. A coupling is the size of eQVzz/h, for the isotope's tabulated quadrupole moment Q (Stone, IAEA, INDC(NDS)-0833, 2021). A site's number counts its element's sites in the structure's order."], "caution": "Some of these results are doubtful; see the notes after them.", "values": {"sites": {"Sc": {"Vzz_1e21_V_per_m2": 2.33, "asymmetry": 0.33, "isotope": "45Sc", "quadrupole_coupling_size_MHz": 12.4, "highest_NQR_line_MHz": 2.63}, "Ni1": {"Vzz_1e21_V_per_m2": -1.64, "asymmetry": 0.85, "isotope": "61Ni", "quadrupole_coupling_size_MHz": 6.44, "highest_NQR_line_MHz": 3.58}, "Ni2": {"Vzz_1e21_V_per_m2": 1.13, "asymmetry": 0.4, "isotope": "61Ni", "quadrupole_coupling_size_MHz": 4.43, "highest_NQR_line_MHz": 2.27}, "B": {"Vzz_1e21_V_per_m2": 0.69, "asymmetry": 0.9, "Vzz_axis": "at 65° to its shortest bond (to Ni)", "isotope": "11B", "quadrupole_coupling_size_MHz": 0.678, "highest_NQR_line_MHz": 0.382}}}, "structure": {"cell": {"a": 6.08, "b": 8.347, "c": 4.798}, "sites": [["Sc", "4e", 0, 0.25, 0.7435], ["Ni", "4c", 0.25, 0.25, 0.25], ["Ni", "8f", 0.292, 0, 0], ["B", "8h", 0, 0.0658, 0.1815]], "relaxed_in": "r²SCAN", "starting_structure": "a calculated one, made by putting other elements into a structure from the Materials Project or the Crystallography Open Database and relaxing it with the learned potential PET-OMat"}, "ground_state": {"method": "r²SCAN", "program": "our DFT code", "energy_above_hull_meV_per_atom": 0, "magnetic_order": "none"}, "notes_on_the_results": {"notes": ["By Löwdin's projections, B's p orbital along the axis of Vzz holds 0.89 electrons, and the two across it 0.99 each on average. These counts move charge from anions to cations, so they compare only between sites with like neighbours, and to about 0.03 electron. In our tests an imbalance of under 0.2 electron followed the gradient poorly.", "The gradient at Ni1 and Ni2 is less sure than the known error says. In our repeats of gradients over 0.3 × 10²¹ V/m² that passed our other checks, our DFT code's and VASP's sizes differed by over a quarter at 17 of 48 sites of Ni and 12 of 44 of Ir, against 4% of all others.", "At Sc, Ni1 and Ni2, a coarser mesh of k-points may change the gradient by up to a quarter, or by 0.04 × 10²¹ V/m² where it is small.", "Where the asymmetry is near 1, Vzz's sign and axis say little."]}, "run_times": {"this_property": ["Our DFT code, r²SCAN single point with electric field gradients, 2 runs (12 atoms): 6 s (768 k-points) and 20 s (1,600 k-points) on 16 vCPUs (AMD EPYC).", "Our DFT code, r²SCAN single point (12 atoms, 768 k-points): 14 s on 16 vCPUs (AMD EPYC).", "Together these used 11 vCPU-minutes."]}}